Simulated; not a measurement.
{"material": "amorphous SiO₂/largely crystalline HfO₂ with an oxide layer of 50% Ca and 50% Nb, at 3.6×10¹⁴ cations/cm²", "family": "thinner and thicker dipole layers between amorphous silica and largely crystalline hafnia", "design": {"dopant": "Ca", "codopant": "Nb", "share": 50, "cations": 4}, "added_cations_1e14_per_cm2": {"Ca": 1.81, "Nb": 1.81}, "method": "Learned potentials made this structure. NEP89 quenched the two films, and PET-MAD relaxed them, and then, with every mass set to 25 u, melted the middle of the stack at 5000 K, held it at 3200 K for 4.5 ps, cooled it to 1400 K in 9 ps and then to 100 K, and relaxed it. r²SCAN at 500 eV (PAW, Γ point, dipole correction) then relaxed it for up to 12 steps, towards 0.12 eV/Å. Atoms tagged 0 stayed where the potentials put them, and those tagged 2 moved as one body. The undoped stacks' and crystalline oxides' values were calculated beforehand in the DFT code, with the same PAW files. A threshold shift is the vacuum step of a blank, which is the same stack with a layer of HfO₂, less this stack's. The blank's layer has as many cations as this one. What HSE06 adds to the blank is taken from a blank with eight. No cell was tested for whether bonds still join the silica to the hafnia.", "check_against_measurements": "At this dose the method failed its check. With La, Al and Y, mean shifts from the blank were 0.165 V off, where predicting no shift gives 0.166, though the three came out in the measured order. From the stack with no layer, which wasn't the check's zero, they were 0.05 V off. The measured values were interpolated or scaled from other doses, and the other elements and quantities are unchecked at this one. No measured shift was compared for Ca. No measured shift was compared for Nb.", "limits": "There is no silicon channel, gate metal or fixed charge, and the layer was put at the interface by hand. The potentials have no explicit long-range electrostatics. PET-MAD's energies favour large dipoles more than r²SCAN's do, so it probably exaggerates differences between layers. The slab's free faces can set its gap. The melt's height is fixed by an assumed volume for each oxide, which the added thickness mostly repeats.", "note": "This is one small glass. Its step scatters from glass to glass by 0.6 to 1.2 V, depending on the layer, so only the mean of many is a prediction. A state's shares are as the DFT code divides it among the atoms, and another division would give other shares.", "zero_of_the_shifts": "The blank only adds HfO₂ to HfO₂, which should shift nothing, yet its vacuum step lies 0.21 ± 0.05 V from that of the stack with no layer, for an unknown cause. So the zero of these shifts is unsure by about that much, and those from the blank were mostly more negative than the measured ones.", "threshold_shift_of_all_cells_V": {"mean": -0.224, "standard_error": 0.067, "cells": 128, "mean_from_the_stack_with_no_layer": -0.011}, "r2SCAN": {"vacuum_step_hafnia_less_silica_eV": 0.386, "slab_gap_eV": 2.785, "highest_filled_state_shares": {"Si": 0.0, "O": 0.96, "Hf": 0.04, "Nb": 0.0, "Ca": 0.0}, "lowest_empty_state_shares": {"Si": 0.03, "O": 0.31, "Hf": 0.01, "Nb": 0.65, "Ca": 0.0}, "threshold_shift_V": -1.945, "largest_force_left_eV_per_angstrom": 0.713, "dopants": {"Ca": {"effective_coordination_number": 4.19, "oxygen_bond_angstrom": 2.32, "share_of_its_oxygens_on_Si": 0.82, "share_of_its_oxygens_on_Hf": 0.36}, "Nb": {"effective_coordination_number": 4.16, "oxygen_bond_angstrom": 1.909, "share_of_its_oxygens_on_Si": 0.67, "share_of_its_oxygens_on_Hf": 0.33}}, "Si_O_Si_bridges": 38, "oxygens_on_one_Si": 20, "O_O_bonds": 0}, "structure_from_the_learned_potentials": {"cell_angstrom": [10.5, 10.5, 28.0], "elements": "Si O Si O Si O Si Si O O O Si O Si O O O Si O O O O Si O Si O O O O Si O O O O O O Si Si Si Si Si O O O O O Si O O O O O O O O O Si O O O Si Si O O O Si O Si O O Si Si O O Hf Hf O O Hf O Hf O O O O Hf Hf O Hf O Hf O O Hf O O O O O Hf O Hf O O O O Hf O O O O Hf O O Hf O O Hf Hf O O Hf O Hf Hf O Hf O O O Hf O O O Hf O O O O O O Hf Hf O O Nb O O Nb Ca O O O Ca O", "tags": "01010000111111011111110110011001001011101000011110000010000101001101001012122112212112211222111221112121111122121111221112221212122122122212122211111111111", "positions_angstrom": [[3.743, 9.258, 7.333], [5.48, 3.496, 10.842], [0.996, 9.025, 6.492], [3.195, 4.574, 10.075], [5.669, 6.847, 7.499], [3.729, 0.395, 7.547], [1.188, 6.043, 6.172], [9.689, 3.949, 5.941], [7.147, 0.392, 17.599], [3.667, 5.088, 14.526], [6.277, 2.679, 18.058], [8.588, 0.257, 8.961], [9.97, 9.361, 12.443], [1.841, 5.39, 10.582], [6.398, 7.084, 8.924], [9.606, 6.232, 16.898], [3.189, 2.007, 10.784], [7.4, 7.905, 15.869], [0.413, 4.79, 10.002], [8.67, 0.094, 10.564], [7.087, 7.283, 17.304], [8.815, 8.767, 15.996], [3.985, 4.706, 6.294], [6.425, 4.328, 15.63], [2.104, 1.915, 12.085], [5.349, 4.508, 5.368], [6.988, 3.467, 7.202], [1.854, 0.335, 12.507], [7.36, 1.801, 14.836], [10.188, 5.199, 8.607], [9.614, 4.097, 7.568], [1.805, 8.209, 12.949], [8.946, 6.193, 8.891], [3.477, 3.138, 6.532], [1.999, 6.912, 9.933], [4.702, 2.614, 8.614], [6.545, 4.344, 11.713], [8.539, 9.374, 11.672], [4.105, 3.126, 10.083], [4.295, 1.884, 7.229], [7.383, 3.407, 14.642], [2.595, 9.152, 6.184], [4.532, 5.652, 7.544], [8.241, 4.316, 5.236], [0.747, 9.041, 8.102], [1.718, 5.564, 12.162], [3.82, 0.333, 15.642], [8.345, 9.084, 8.485], [2.879, 2.692, 13.284], [8.18, 1.117, 6.197], [0.695, 7.567, 5.825], [9.844, 1.242, 8.207], [0.072, 10.287, 6.004], [0.232, 5.026, 5.355], [1.24, 9.301, 10.561], [2.716, 5.594, 5.769], [6.854, 4.629, 6.05], [5.634, 1.477, 6.417], [7.288, 1.22, 8.608], [8.039, 4.41, 11.29], [9.772, 1.103, 6.555], [5.668, 1.208, 17.781], [5.046, 8.304, 6.997], [3.22, 8.6, 8.726], [8.243, 7.969, 10.801], [8.068, 7.592, 9.231], [6.85, 6.189, 6.56], [1.703, 8.434, 9.327], [0.929, 5.877, 7.783], [10.278, 2.436, 5.757], [1.109, 9.444, 12.197], [7.044, 1.832, 7.112], [2.586, 1.334, 15.523], [3.086, 3.042, 20.752], [2.637, 3.406, 18.585], [1.837, 6.534, 22.338], [5.941, 4.789, 22.762], [6.449, 3.802, 13.313], [0.229, 1.431, 17.469], [0.691, 4.785, 22.764], [1.838, 3.037, 22.338], [9.614, 8.049, 18.92], [8.336, 3.036, 20.752], [1.138, 3.191, 16.728], [3.517, 9.683, 16.713], [9.749, 8.285, 21.234], [7.088, 3.037, 22.338], [1.782, 5.132, 18.457], [8.197, 3.194, 18.725], [0.693, 8.285, 22.758], [4.5, 8.289, 21.234], [5.615, 10.038, 20.948], [4.26, 4.698, 19.152], [10.162, 4.525, 16.074], [1.941, 1.456, 18.623], [0.693, 1.287, 22.761], [8.335, 6.54, 20.751], [7.013, 4.944, 18.627], [1.072, 4.723, 14.616], [2.19, 6.563, 14.044], [3.134, 4.79, 22.71], [2.613, 3.334, 15.125], [0.363, 6.533, 20.948], [4.45, 7.449, 13.887], [8.862, 4.06, 14.487], [9.567, 0.684, 15.9], [2.769, 9.874, 18.547], [5.737, 5.778, 12.06], [0.366, 3.037, 20.948], [3.084, 10.036, 20.75], [4.553, 0.874, 18.89], [9.75, 4.785, 21.235], [9.477, 4.74, 19.141], [9.085, 3.068, 16.945], [0.195, 8.138, 17.112], [7.306, 9.517, 12.726], [8.385, 1.29, 22.71], [1.836, 10.035, 22.335], [5.534, 5.701, 14.12], [4.877, 8.909, 11.643], [6.543, 9.25, 15.334], [9.75, 1.288, 21.234], [5.942, 1.287, 22.763], [7.086, 6.538, 22.337], [5.425, 4.651, 17.435], [3.135, 8.287, 22.709], [3.214, 6.614, 18.606], [3.134, 1.289, 22.703], [4.151, 8.373, 19.161], [8.382, 4.788, 22.707], [4.5, 4.788, 21.235], [5.14, 1.11, 16.247], [8.385, 8.288, 22.71], [8.334, 10.039, 20.753], [8.421, 6.467, 18.623], [5.614, 3.038, 20.95], [3.085, 6.538, 20.751], [5.943, 8.29, 22.761], [0.715, 2.572, 11.741], [0.361, 10.036, 20.948], [1.3, 7.296, 15.605], [4.502, 1.287, 21.232], [7.088, 10.037, 22.339], [5.614, 6.539, 20.947], [0.821, 10.024, 17.449], [5.432, 9.034, 13.334], [4.356, 10.318, 14.147], [3.786, 3.457, 16.903], [7.829, 0.228, 15.861], [10.02, 4.199, 12.334], [1.793, 7.994, 18.361], [9.549, 1.579, 19.047], [4.413, 6.269, 17.031], [4.535, 7.043, 10.55], [7.078, 6.881, 14.65]]}, "structure_after_r2SCAN": {"cell_angstrom": [10.5, 10.5, 28.0], "elements": "Si O Si O Si O Si Si O O O Si O Si O O O Si O O O O Si O Si O O O O Si O O O O O O Si Si Si Si Si O O O O O Si O O O O O O O O O Si O O O Si Si O O O Si O Si O O Si Si O O Hf Hf O O Hf O Hf O O O O Hf Hf O Hf O Hf O O Hf O O O O O Hf O Hf O O O O Hf O O O O Hf O O Hf O O Hf Hf O O Hf O Hf Hf O Hf O O O Hf O O O Hf O O O O O O Hf Hf O O Nb O O Nb Ca O O O Ca O", "tags": "01010000111111011111110110011001001011101000011110000010000101001101001012122112212112211222111221112121111122121111221112221212122122122212122211111111111", "positions_angstrom": [[3.743, 9.258, 7.333], [5.446, 3.179, 10.91], [0.996, 9.025, 6.492], [3.235, 4.486, 10.048], [5.669, 6.847, 7.499], [3.729, 0.395, 7.547], [1.188, 6.043, 6.172], [9.689, 3.949, 5.941], [7.239, 0.352, 16.973], [3.792, 4.869, 14.201], [6.298, 2.546, 17.584], [8.589, 0.261, 8.981], [10.047, 9.317, 12.449], [1.889, 5.316, 10.501], [6.398, 7.084, 8.924], [9.603, 6.165, 16.552], [3.063, 1.846, 10.53], [7.35, 7.824, 15.544], [0.454, 4.718, 9.943], [8.696, 0.11, 10.584], [7.052, 6.988, 16.86], [8.787, 8.615, 15.586], [3.985, 4.706, 6.294], [6.582, 4.36, 15.334], [2.11, 1.766, 11.916], [5.349, 4.508, 5.368], [6.988, 3.467, 7.202], [1.938, 0.206, 12.398], [7.485, 1.825, 14.507], [10.188, 5.199, 8.607], [9.614, 4.097, 7.568], [1.866, 8.08, 12.833], [8.946, 6.193, 8.891], [3.477, 3.138, 6.532], [2.04, 6.845, 9.87], [4.702, 2.614, 8.614], [6.645, 4.162, 11.422], [8.611, 9.408, 11.716], [4.077, 3.01, 10.074], [4.295, 1.884, 7.229], [7.613, 3.428, 14.43], [2.595, 9.152, 6.184], [4.532, 5.652, 7.544], [8.241, 4.316, 5.236], [0.747, 9.041, 8.102], [1.721, 5.462, 12.067], [3.788, 0.141, 15.26], [8.342, 9.093, 8.508], [3.04, 2.568, 12.974], [8.18, 1.117, 6.197], [0.695, 7.567, 5.825], [9.844, 1.242, 8.207], [0.072, 10.287, 6.004], [0.232, 5.026, 5.355], [1.19, 9.196, 10.519], [2.716, 5.594, 5.769], [6.854, 4.629, 6.05], [5.634, 1.477, 6.417], [7.288, 1.22, 8.608], [8.096, 4.184, 10.853], [9.772, 1.103, 6.555], [5.725, 1.063, 17.258], [5.046, 8.304, 6.997], [3.22, 8.6, 8.726], [8.26, 8.007, 10.841], [8.057, 7.604, 9.27], [6.85, 6.189, 6.56], [1.704, 8.37, 9.294], [0.929, 5.877, 7.783], [10.278, 2.436, 5.757], [1.159, 9.332, 12.154], [7.044, 1.832, 7.112], [2.535, 1.122, 15.133], [3.113, 2.869, 20.324], [2.634, 3.227, 18.171], [1.864, 6.361, 21.91], [5.968, 4.616, 22.334], [6.726, 3.796, 13.06], [0.277, 1.221, 17.074], [0.718, 4.612, 22.337], [1.865, 2.863, 21.91], [9.567, 7.906, 18.546], [8.362, 2.863, 20.324], [1.256, 2.926, 16.448], [3.537, 9.478, 16.32], [9.776, 8.111, 20.806], [7.114, 2.864, 21.911], [1.733, 4.964, 17.832], [8.219, 2.985, 18.296], [0.72, 8.112, 22.331], [4.527, 8.115, 20.806], [5.642, 9.865, 20.521], [4.208, 4.577, 18.736], [10.402, 4.449, 16.002], [1.99, 1.257, 18.264], [0.72, 1.114, 22.333], [8.362, 6.366, 20.324], [7.015, 4.756, 18.336], [1.221, 4.562, 14.463], [2.298, 6.388, 13.885], [3.161, 4.617, 22.282], [2.699, 3.139, 14.826], [0.39, 6.36, 20.521], [4.411, 7.212, 13.386], [9.063, 4.114, 14.289], [9.669, 0.532, 15.423], [2.812, 9.714, 18.163], [5.838, 5.594, 11.708], [0.392, 2.864, 20.52], [3.111, 9.863, 20.323], [4.657, 0.675, 18.406], [9.777, 4.612, 20.807], [9.512, 4.56, 18.664], [9.172, 2.943, 16.547], [0.191, 8.005, 16.812], [7.545, 9.669, 12.937], [8.412, 1.117, 22.282], [1.863, 9.862, 21.908], [5.589, 5.509, 13.768], [5.449, 8.807, 11.505], [6.413, 9.153, 15.207], [9.777, 1.114, 20.806], [5.969, 1.114, 22.336], [7.113, 6.364, 21.909], [5.458, 4.54, 17.095], [3.162, 8.114, 22.281], [3.188, 6.472, 18.174], [3.161, 1.115, 22.276], [4.184, 8.177, 18.721], [8.408, 4.615, 22.279], [4.527, 4.615, 20.807], [5.082, 1.014, 15.766], [8.412, 8.114, 22.282], [8.361, 9.865, 20.325], [8.406, 6.282, 18.237], [5.641, 2.864, 20.522], [3.112, 6.364, 20.324], [5.97, 8.116, 22.333], [0.683, 2.399, 11.692], [0.388, 9.863, 20.52], [1.383, 7.09, 15.431], [4.529, 1.114, 20.805], [7.115, 9.864, 21.911], [5.641, 6.366, 20.519], [0.882, 9.854, 17.028], [5.59, 8.789, 13.277], [4.337, 10.043, 13.799], [3.862, 3.28, 16.55], [7.951, 0.099, 15.233], [10.028, 4.096, 12.137], [1.758, 7.862, 18.091], [9.571, 1.389, 18.625], [4.392, 6.115, 16.598], [4.506, 7.063, 10.663], [6.928, 7.042, 14.132]]}, "run_times": ["melt and quench of 2 cells with the learned potential PET-MAD, 64 runs (155 atoms): 2,238 to 5,243 s each on 4 vCPUs (AMD EPYC, Intel Xeon).", "r²SCAN relaxation, 128 runs (155 atoms): 98 to 640 s each on 16 vCPUs (AMD EPYC, Intel Xeon).", "HSE06 single point, 4 runs (155 atoms): 400 to 647 s each on 16 vCPUs (AMD EPYC)."]}